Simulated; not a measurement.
{"formula": "Rb2EuF4", "space_group": "I4/mmm", "property": "band gap", "method": {"name": "HSE06, without phonons or spin–orbit coupling", "program": "our DFT code", "known_error": "In our tests on three rock-salt chalcogenides of divalent europium, HSE06's gap was 1 to 1.5 eV narrower than the measured one, and we have no test on its other compounds."}, "notes": ["With divalent europium this gap depends on the code: VASP's is usually about 0.3 eV narrower than our DFT code's.", "HSE06 with spin–orbit coupling isn't set up here for magnets.", "The remaining notes are on the crystal's structure and ground state.", "r²SCAN can make the volume of a compound of divalent Eu 5% too small.", "r²SCAN can choose the wrong magnetic order in a metal."], "caution": "The crystal's structure or ground state is in some doubt; see the notes after the results.", "values": {"band_gap_eV": 1.1, "gap_type": "direct", "valence_top_at": "Γ", "conduction_bottom_at": "Γ", "least_direct_gap_eV": 1.1, "band_gap_with_spin_orbit_eV": null}, "structure": {"cell": {"a": 4.705, "c": 14.268}, "sites": [["Rb", "4e", 0, 0, 0.3525], ["Eu", "2a", 0, 0, 0], ["F", "4c", 0, 0.5, 0], ["F", "4e", 0, 0, 0.1663]], "relaxed_in": "r²SCAN", "starting_structure": "a calculated one from the Alexandria database"}, "ground_state": {"method": "r²SCAN", "program": "our DFT code", "energy_above_hull_meV_per_atom": 70, "band_gap_eV": 0.0, "magnetic_order": "ferromagnetic", "kind_of_order_is_decided_in_this_method": false}, "notes_on_the_results": {"notes": ["Both edges belong to the majority spin.", "The structure was relaxed as a metal's, since r²SCAN leaves it no gap.", "The remaining notes are on the crystal's structure and ground state.", "The magnetic order is undecided, since the lowest states are too close to rank with confidence.", "r²SCAN puts europium's filled 4f states too high, which often closes a gap, and then makes its magnetic order unreliable. In that functional the crystal's electrons nearly fill whole bands, so the real one may well be a semiconductor."]}, "run_times": {"this_property": ["Our DFT code, HSE06 single point with band energies (7 atoms, 147 k-points, bands at 6 k-points, spin-polarised): 57 s on 16 vCPUs (Intel Xeon)."]}}